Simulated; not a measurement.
{"formula": "Cs2RbInP2", "space_group": "Ibam", "property": "point defect", "of": {"defect": "Sn on In's site"}, "method": {"name": "HSE06 supercell at one k-point, with the atoms held where r²SCAN+rVV10 left them after a search in PBEsol, and corrected for its size", "program": "VASP 6.6.1, with our DFT code for the band gap and the permittivities, and pydefect 0.10.1 for the correction"}, "notes": ["Charges from +1 to −1 were calculated, in a supercell of 48 atoms whose images lie 10.4 Å apart. There, at one mean-value k-point, away from Γ, VASP relaxed eleven defect structures with PBEsol, and then, with r²SCAN+rVV10, the best at each charge that the defect held. A relaxation stops, often at its first step in the second functional, once it is predicted to gain under 4 meV more in the first or 8 meV in the second, and that gain is counted. One that runs out of steps may have up to 50 meV left. The size correction (after Kumagai and Oba) uses a static permittivity of 9.5 to 14.1 by axis.", "Only the nearest neighbours are listed, so longer bonds may be left out.", "A shallow level's depth isn't the hybrid's own, since the model takes its mass and permittivity from the study in r²SCAN.", "The remaining notes are on the crystal's structure and ground state.", "The gap in r²SCAN+rVV10 is typically 20 to 30% too narrow, by our tests."], "values": {"host_band_gap_eV": 1.55, "stable_charges": [1, 0], "further_charges_may_be_stable": true, "transition_levels": [{"charges": "+1/0", "above_valence_band_eV": 1.53, "below_conduction_band_eV": 0.03, "kind": "shallow donor"}]}, "structure": {"cell": {"a": 7.793, "b": 15.658, "c": 6.931}, "sites": [["Cs", "8j", 0.2345, 0.3218, 0], ["Rb", "4a", 0, 0, 0.25], ["In", "4b", 0.5, 0, 0.25], ["P", "8j", 0.1808, 0.5909, 0]], "relaxed_in": "r²SCAN+rVV10", "starting_structure": "a calculated one from the Alexandria database"}, "ground_state": {"method": "r²SCAN+rVV10", "program": "our DFT code", "energy_above_hull_meV_per_atom": 0, "magnetic_order": "none"}, "notes_on_the_results": {"notes": ["VASP then ran HSE06 on four of the defect's structures and on the perfect cell, with the atoms held. Those are the states that were stable in r²SCAN or might become so, and the hybrid hasn't tested any other charge. The valence-band top is the perfect cell's highest level, moved by r²SCAN's step from its k-point to the true top, and the gap of 1.6 eV is HSE06's by our DFT code.", "As the Fermi level rises through the gap, the defect's charge goes from +1 to 0. (+1/0) is shallow: no deeper state of its electron was found, and a hydrogen-like model with a calculated band mass of 0.22 free-electron masses binds it by roughly 0.025 eV. No negative state was found to be stable in the gap (but no starting structure put a second electron into the first one's distortion).", "Counting from the valence-band top, the study from r²SCAN+rVV10's energies, in the same gap, has (+1/0) at 1.39 eV. That study's energy at a charge of 0 isn't plain r²SCAN's, whose self-interaction tends to spread a carrier. The trapped electron's energy is taken from its orbital, as calculated in the same structure without that carrier. Not all of that study's levels are settled.", "At a charge of +1, it has 4 P at 2.57 Å, where In had 4 P at 2.65 Å."], "on_the_method": {"known_error": "Twenty donors' levels were 0.13 eV from measured ones on average, but the eight deeper than 0.1 eV were 0.3 off and the worst 1.2."}}, "run_times": {"this_property": ["Our DFT code, r²SCAN single point, 2 runs (12 atoms): 11 s (24 k-points) and 16 s (96 k-points) on 4 vCPUs (Intel Xeon).", "Our DFT code, r²SCAN single point with band energies, 3 runs (12 atoms): from 14 s (48 k-points, bands at 4 k-points) to 22 s (24 k-points, bands at 30 k-points) on 4 vCPUs (Intel Xeon), summing to 52 s.", "Our DFT code, HSE06 single point with band energies (12 atoms, 32 k-points, bands at 2 k-points): 1.7 min on 16 vCPUs (AMD EPYC).", "Our DFT code, r²SCAN DFPT Γ-point phonons, permittivity and Born charges with their ground state (12 atoms, 48 k-points, further k-points of its own for the field's response): 43 s on 16 vCPUs (AMD EPYC).", "pydefect, finite-size charge corrections, 18 runs: 2 to 5 s each on 4 vCPUs, summing to 55 s.", "Its runs, timed or not, include those on the perfect crystal, and the semilocal search for the defect's structures."]}}